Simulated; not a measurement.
{"formula": "NaEuP2S6", "space_group": "P-1", "property": "electric field gradients and quadrupole couplings", "method": {"name": "r²SCAN", "program": "dft", "known_error": "In our tests on 74 crystals, none a known magnet or with a U, 83 quadrupole couplings lay typically 10% from the measured ones, but small ones can be far off, and in four salts with nearly degenerate d orbitals Fe's Mössbauer splittings were mostly 1.6 to 3 times too large."}, "notes": ["The gradients are for atoms at rest. Vzz is the tensor's principal value of largest size. A coupling is the size of eQVzz/h, for the isotope's tabulated quadrupole moment Q (Stone, IAEA, INDC(NDS)-0833, 2021). A site's number counts its element's sites in the structure's order.", "Spin–orbit coupling is left out, which can move the gradients at and beside Eu. In our tests it moved some heavy elements' by next to nothing, and Bi's in Bi₂Se₃ by over half.", "The gradients are those of the magnetic state, whose order, uneven filling of the orbitals or slight distortion can give a site a gradient or an asymmetry that the structure's symmetry forbids. Where it makes a site's atoms differ, the largest is given. An NQR line leaves out the hyperfine field of that order, which would split it.", "The remaining notes are on the crystal's structure and ground state.", "r²SCAN can make the volume of a compound of divalent Eu 5% too small.", "r²SCAN can choose the wrong magnetic order in a metal."], "caution": "Some of these results are doubtful; see the notes after them.", "values": {"sites": {"Na": {"Vzz_1e21_V_per_m2": 0.83, "asymmetry": 0.64, "Vzz_axis": "at 83° to its shortest bond (to S)", "isotope": "23Na", "quadrupole_coupling_size_MHz": 2.08, "highest_NQR_line_MHz": 1.11}, "Eu": {"Vzz_1e21_V_per_m2": null}, "P1": {"Vzz_1e21_V_per_m2": -0.48, "asymmetry": 0.93}, "P2": {"Vzz_1e21_V_per_m2": 0.88, "asymmetry": 0.55}, "S1": {"Vzz_1e21_V_per_m2": 17.7, "asymmetry": 0.16, "isotope": "33S", "quadrupole_coupling_size_MHz": 29.7, "highest_NQR_line_MHz": 14.9}, "S2": {"Vzz_1e21_V_per_m2": 15.9, "asymmetry": 0.21, "isotope": "33S", "quadrupole_coupling_size_MHz": 26.7, "highest_NQR_line_MHz": 13.5}, "S3": {"Vzz_1e21_V_per_m2": 17.4, "asymmetry": 0.19, "isotope": "33S", "quadrupole_coupling_size_MHz": 29.2, "highest_NQR_line_MHz": 14.7}, "S4": {"Vzz_1e21_V_per_m2": 16.7, "asymmetry": 0.11, "isotope": "33S", "quadrupole_coupling_size_MHz": 28.1, "highest_NQR_line_MHz": 14.1}, "S5": {"Vzz_1e21_V_per_m2": 17.4, "asymmetry": 0.2, "isotope": "33S", "quadrupole_coupling_size_MHz": 29.3, "highest_NQR_line_MHz": 14.7}, "S6": {"Vzz_1e21_V_per_m2": 18.2, "asymmetry": 0.11, "isotope": "33S", "quadrupole_coupling_size_MHz": 30.5, "highest_NQR_line_MHz": 15.3}}}, "structure": {"cell": {"a": 7.038, "b": 7.313, "c": 9.228, "alpha": 87.45, "beta": 87.35, "gamma": 88.48}, "sites": [["Na", "2i", 0.0278, 0.1019, 0.211], ["Eu", "2i", 0.4862, 0.6168, 0.2496], ["P", "2i", 0.145, 0.5385, 0.5339], ["P", "2i", 0.4359, 0.8914, 0.9363], ["S", "2i", 0.1299, 0.5375, 0.7522], ["S", "2i", 0.1949, 0.7843, 0.435], ["S", "2i", 0.2084, 0.8012, 0.0595], ["S", "2i", 0.3255, 0.3394, 0.4592], ["S", "2i", 0.3567, 0.3081, 0.0647], ["S", "2i", 0.3725, 0.0088, 0.7431]], "relaxed_in": "r²SCAN", "starting_structure": "a guess, made by putting other elements into another crystal's structure, and relaxing or resizing it with learned potentials"}, "ground_state": {"method": "r²SCAN", "program": "dft", "energy_above_hull_meV_per_atom": 17, "magnetic_order": "ferromagnetic"}, "notes_on_the_results": {"notes": ["In 10²¹ V/m², Vzz comes out as −3.94 (asymmetry 0.38) at Eu. That isn't given as a value, since the f shell isn't half full, and this calculation can't be relied on for which of its orbitals are filled.", "At P1, P2, S1, S2, S3, S4, S5 and S6, a coarser mesh of k-points may change the gradient by up to a quarter, or by 0.04 × 10²¹ V/m² where it is small.", "Where the asymmetry is near 1, Vzz's sign and axis say little.", "The remaining notes are on the crystal's structure and ground state.", "r²SCAN puts europium's filled 4f states too high, which often closes a gap, and then makes its magnetic order unreliable. In that functional the crystal's electrons nearly fill whole bands, so the real one may well be a semiconductor."]}, "run_times": {"this_property": ["r²SCAN single point with electric field gradients, 2 runs (20 atoms, spin-polarised): 4.8 min (192 k-points) and 6.0 min (420 k-points) on 16 vCPUs."]}}